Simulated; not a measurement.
{"step": "NiCp2* + H* → Ni(Cp)* + CpH*", "abbreviations": {"CpH": "cyclopentadiene, C5H6", "Cp": "cyclopentadienyl, C5H5"}, "face": "Ni₂Al₃(10-11)", "about": "Part of a network of reactions for the thermal atomic layer deposition of Ni2Al3 on itself. The slab was cut from the crystal at rev-vdW-DF2's lattice (a = 4.023, c = 4.895 Å), and is 8.5 Å thick, with its lowest 56% of atoms held and Al outermost. In rev-vdW-DF2 it had the lowest surface energy of 27 endings of 9 low-index faces that aren't polar, each in its smallest cell, at chemical potentials midway between those of the film's equilibria with its two neighbouring solids. In rev-vdW-DF2's tests of this slab with Cl, CO and an adatom, a finer k-mesh than the energies' moved an energy of adsorption by up to 0.01 eV (0.9%), a wider cell (where the site was the same) by 0.01 eV (0.9%), and more held layers by 0.04 eV (2.9%), where the percentages are of those energies' mean size.", "method": "Plane-wave PAW DFT in our DFT code. rev-vdW-DF2 made the structures and vibrations, from starts that learned potentials proposed, and r²SCAN+rVV10, optB88-vdW and RPBE are single points on those structures. optB88-vdW is close kin to rev-vdW-DF2, so their agreement shows little, and RPBE has no dispersion, so it binds large fragments too weakly. A star marks what is adsorbed. Each fragment is alone in its cell on a clean face, where a film that grows is crowded and rough. Energies are electronic, with no zero-point energy unless they say so. The slab is Al96Ni48, with its lowest 80 atoms held, in a cell of 1.93 nm² by 27.5 Å, with a dipole correction. Its k-mesh is 2×2 shifted for structures and 3×3 for energies, which are extrapolated from a Gaussian smearing of 0.2 eV. Each energy had a search for lower electronic states. rev-vdW-DF2's also tested for a magnet, and the other methods have spin only where it found one. Wavenumbers are with the slab held still, so by the reduced mass the stretch of a bond to one of its atoms is too low, by up to about half where that atom is much the lighter. Reactants and products are each at their lowest found, and apart, from runs that aren't among those timed here. For a metal complex that any cycle doses, a whole silane, H2, O2, O3 and N2O, that is only among the forms in which it lands from the gas. Atoms count as bonded within 1.22 times the sum of their covalent radii plus 0.1 Å, and hollows of different stacking aren't told apart.", "search": "The learned potential PET-MAD began 64 scans, and refined the lowest. Another learned potential climbed from 32 copies of the lowest tops. DFT tried 1 of the lowest paths, and a lower one may exist. Moves between sites and conformers are taken to be faster than the step. One calculator jumped between all these structures, which is the likely cause of any warning on its trajectory's energy.", "known_errors": ["Against 15 barriers of small molecules on Ru, Rh, Ir and NiAl, derived from measurements (three are those of functionals that match molecular beams, one of them RPBE), the mean absolute error was 0.41 eV (46% of the mean size) in rev-vdW-DF2, 0.50 (55%) in r²SCAN+rVV10, 0.35 (39%) in optB88-vdW and 0.16 (18%) in RPBE. On average rev-vdW-DF2 put the 7 from the gas 0.56 eV (77%) too low, the 5 splittings on the surface 0.29 eV (31%) too low and the 3 recombinations 0.28 eV (22%) too high. In rev-vdW-DF2, 29 differences between them of over 0.2 eV (0.87 on average) were 58% off, and 86% had the right sign. So rev-vdW-DF2 missed our pass mark (0.2 eV and 25%, with differences under 50% off and 85% right in sign). RPBE met it. Trends between faces are barely tested. No measured case had a halogen, a precursor or a large ligand, or was on Mo or a silicide.", "In all 26 whole reactions that were checked against tabulated enthalpies (of metal halides, carbonyls and RuO₄), all four methods put the way from the gaseous precursor to the film too far uphill, by a mean 1.6 to 1.9 eV a molecule (47% to 57% of the mean size). Their spread doesn't show this error, and how it's shared among the steps is unknown.", "A random 162 steps were searched again on PET-MAD alone, about three times as hard and from another seed. In rev-vdW-DF2 its top was over 0.1 eV lower (about 14% of a typical barrier) in 24, and that much higher in 11. Only 10 of the lower ones were converged saddles that lead to the products, and those were at most 0.5 eV lower.", "As a test of the program alone, VASP made r²SCAN+rVV10 single points on the same structures for 1099 steps of smaller fragments without spin. Its barriers differed from our DFT code's by a mean 0.004 eV (0.6% of their mean size), and by at most 0.03."], "outcome": "On the lowest proposed path DFT couldn't converge this step's saddle, so the barrier is only an estimate, which may be too high or too low. The top is no stationary point: DFT relaxed it with its reacting coordinates held where PET-MAD's path was highest, and with springs on any other bond within the adsorbate that was about to part. Its distances from the slab were held too, as a first relaxation slid away from that point or was otherwise unsound. ", "reaction_energy_eV": {"rev-vdW-DF2": -3.02, "r²SCAN+rVV10": -3.24, "optB88-vdW": -2.99, "RPBE": -2.62, "range": "0.62 eV, 21% of their mean size (0.25 eV without RPBE)", "signs": "agree"}, "in_rev-vdW-DF2": {"apart": {"NiCp2*": "C to 1 Al (×2)", "H*": "H to 1 Al", "Ni(Cp)*": "Ni to 4 Al", "CpH*": "C to 1 Al (×4)"}, "at_the_top": {"bonds_to_the_slab_Å": {"C2–Al(s)": [2.31], "C4–Al(s)": [2.02], "C6–Al(s)": [2.08], "H22–Al(s)": [1.81, 1.82]}, "own_bonds_Å": {"C2–C4": 1.51, "C4–C6": 1.54, "Ni1–C8": 1.95, "C6–C8": 1.51, "Ni1–H9": 1.76, "C8–H9": 1.18, "C2–C10": 1.42, "C8–C10": 1.42, "Ni1–C12": 2.1, "Ni1–C14": 2.14, "C12–C14": 1.43, "Ni1–C16": 2.14, "C14–C16": 1.43, "Ni1–C18": 2.1, "C16–C18": 1.43, "Ni1–C20": 2.05, "C12–C20": 1.44, "C18–C20": 1.43}, "bader_charge_e": -2.52, "bader_charges_e": {"Ni1": 0.48, "C2": -0.38, "C4": -0.57, "C6": -0.53, "C8": -0.25, "C10": -0.11, "C12": -0.1, "C14": -0.11, "C16": -0.11, "C18": -0.12, "C20": -0.12}, "work_function_eV": {"clean": 3.88, "with_it": 3.98}, "moment_of_the_cell_μB": 0.95, "largest_move_of_a_slab_atom_Å": 0.35, "wavenumbers_cm-1": "48i 18 26 40 57 69 104 157 182 246 254 265 281 321 368 386 506 554 565 571 679 728 746 755 762 769 777 793 798 805 811 847 850 869 878 921 950 979 984 992 999 1026 1031 1044 1103 1146 1161 1184 1225 1240 1303 1312 1313 1362 1395 1406 2236 2936 2983 3051 3089 3119 3127 3136 3143 3153", "structure_Å": "Ni1 0.00 0.00 3.97; C2 0.77 -3.47 2.23; H3 1.25 -4.37 2.63; C4 -0.72 -3.40 2.01; H5 -1.29 -3.99 2.76; C6 -1.05 -1.90 2.01; H7 -1.93 -1.64 2.62; C8 0.21 -1.22 2.47; H9 0.44 -0.09 2.27; C10 1.27 -2.17 2.49; H11 2.30 -1.94 2.74; C12 -1.36 -0.65 5.42; H13 -1.66 -1.69 5.57; C14 -2.02 0.31 4.61; H15 -2.92 0.15 4.02; C16 -1.29 1.54 4.71; H17 -1.54 2.47 4.20; C18 -0.17 1.34 5.57; H19 0.56 2.09 5.86; C20 -0.20 -0.03 6.01; H21 0.50 -0.50 6.69; H22 -3.30 -3.17 0.94; Al(s) 1.82 -3.44 0.17; Al(s) -0.97 -4.03 0.11; Al(s) -1.47 -1.22 0.09; Al(s) -3.78 -4.62 -0.03; Al(s) -4.19 -1.94 -0.06"}}, "notes": ["NiCp2* is taken as it lands from the gas, with no full bond from its Ni to the slab. A form with one may be much lower, and may be the one in which it lands on another face.", "Whatever has over nine atoms other than H is in a wider cell than the rest. Each energy is taken against its own cell's clean slab."], "doubts": ["Some of these results are doubtful; see the notes after them."], "notes_on_the_results": {"doubts": ["The top has a moment in r²SCAN+rVV10 that differs from rev-vdW-DF2's by over 2 μB, so that energy may include the slab's own magnetism."]}, "run_times": ["a search for a fragment's poses with the learned potential PET-MAD (165 atoms): 1,894 s on 16 vCPUs (AMD EPYC).", "a search for a step's saddles with the learned potential PET-MAD (166 atoms): 7,655 s on 16 vCPUs (AMD EPYC).", "rev-vdW-DF2 search for a saddle and its ends in our DFT code, with the learned potential PET-MAD choosing the steps (166 atoms): 30,913 s on 16 vCPUs (Intel Xeon).", "rev-vdW-DF2 relaxation of a slab in our DFT code (144 atoms): 128 s on 16 vCPUs (Intel Xeon).", "rev-vdW-DF2 single point on a slab in our DFT code, with a search for lower electronic states, 2 runs (144 atoms): 99 to 707 s each on 16 vCPUs (AMD EPYC, Intel Xeon).", "r²SCAN+rVV10 single point on a slab in our DFT code, with a search for lower electronic states (144 atoms): 380 s on 16 vCPUs (Intel Xeon).", "optB88-vdW single point on a slab in our DFT code, with a search for lower electronic states (144 atoms): 102 s on 16 vCPUs (AMD EPYC).", "RPBE single point on a slab in our DFT code, with a search for lower electronic states (144 atoms): 76 s on 16 vCPUs (AMD EPYC).", "searches for saddles and their ends with a learned potential, and not DFT (166 atoms): 32 s on one shared H100.", "rev-vdW-DF2 relaxation of a held top in our DFT code, with the learned potential PET-MAD choosing the steps (166 atoms): 441 s on 16 vCPUs (AMD EPYC).", "rev-vdW-DF2 single point on a slab in our DFT code, with a search for lower electronic states (166 atoms): 363 s on 32 vCPUs (AMD EPYC).", "r²SCAN+rVV10 single point on a slab in our DFT code, with a search for lower electronic states (166 atoms): 686 s on 32 vCPUs (AMD EPYC).", "optB88-vdW single point on a slab in our DFT code, with a search for lower electronic states (166 atoms): 310 s on 32 vCPUs (AMD EPYC).", "RPBE single point on a slab in our DFT code, with a search for lower electronic states (166 atoms): 160 s on 32 vCPUs (AMD EPYC).", "rev-vdW-DF2 force constants of an adsorbate by finite differences in our DFT code, 4 runs (166 atoms): 1,481 to 6,694 s each on 16 vCPUs (AMD EPYC, Intel Xeon)."]}